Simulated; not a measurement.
{"formula": "ZrIr7", "space_group": "Fm-3m", "property": "Bader charges", "method": {"name": "r²SCAN, with Bader's analysis of the density", "program": "our DFT code", "known_error": "In our tests on over 100 crystals, our DFT code's and VASP's mean charges of an element differed by 0.01 e in the median, and by about 0.3 e at most, in perchlorates, where our DFT code's match a calculation with all the electrons."}, "notes": ["Sites are numbered by element in the order of the structure's list, and are given only where an element's atoms differ by 0.05 e or more.", "A Bader charge is not an oxidation state: in a salt it's usually smaller, and in an alloy it also counts how the atoms share the space.", "Our own script averages the atoms' charges, and gives any maximum of the density on a bond between two like atoms of a non-metal or metalloid to those atoms.", "Electrons between the atoms, as in an electride, count as an atom's unless the density has a maximum there.", "The values leave out spin–orbit coupling."], "structure": {"cell": {"a": 7.796}, "sites": [["Zr", "4a", 0, 0, 0], ["Ir", "4b", 0.5, 0.5, 0.5], ["Ir", "24d", 0, 0.25, 0.25]], "relaxed_in": "r²SCAN", "starting_structure": "a calculated one from the Alexandria database"}, "values": {"mean_charges_e": {"Zr": 1.84, "Ir": -0.26}, "charges_of_unlike_sites_e": {"Ir1": -0.01, "Ir2": -0.31}, "mean_basin_volumes_Å3": {"Zr": 10.6, "Ir": 15.4}}, "ground_state": {"method": "r²SCAN", "program": "our DFT code", "energy_above_hull_meV_per_atom": 13, "magnetic_order": "none"}, "run_times": {"this_property": ["Our DFT code, r²SCAN single point with Bader charges (8 atoms, 9×9×9 k-mesh): 13 s on 4 vCPUs (AMD EPYC)."]}}